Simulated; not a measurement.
{"formula": "Pd3AgAu", "space_group": "C2/m", "property": "magnetic ground state among collinear orders", "method": {"name": "r²SCAN", "program": "dft", "known_error": "On metals with no moment on V to Ni or in an f shell in our tests, it told rightly whether a magnet has a net moment or is an antiferromagnet in 4 of 7, gave moments to 7 of 18 that have no magnetic order, and made weak magnets' moments several times too large. Its competing phases and elements may have used any of our builds. Put on one zero, their energies agreed within 0.13 meV per atom in nine of ten, but about one magnetic run in fifty ended in another state."}, "notes": ["The moments are spins alone, and a site's is that within a sphere whose radius is about 0.4 of its atom's shortest bond.", "A label such as Pd1 counts that element's sites, in the structure's order.", "The values with spin–orbit coupling rest on a further run, with no atom moved and the spins started along c. All the others leave it out."], "caution": "Some of these results are doubtful; see the notes after them.", "values": {"magnetic_order": "ferromagnetic", "kind_of_order_is_decided_in_this_method": false, "net_moment_μB_per_formula_unit": 0.22, "magnetisation_T": 0.033, "site_moments_μB": {"Pd1": 0.08, "Pd2": 0.07, "Pd3": 0.08}, "spin_polarisation_at_fermi_level_percent": -27, "with_spin_orbit": {"net_spin_moment_μB_per_formula_unit": 0.0}, "without_it_on_the_same_k_points": {"net_spin_moment_μB_per_formula_unit": 0.17}}, "structure": {"cell": {"a": 14.44, "b": 3.97, "c": 5.645, "beta": 101.51}, "sites": [["Pd", "4i", 0.0008, 0, 0.2549], ["Pd", "4i", 0.2002, 0, 0.3563], ["Pd", "4i", 0.4009, 0, 0.4506], ["Ag", "4i", 0.1991, 0, 0.8471], ["Au", "4i", 0.4001, 0, 0.9464]], "relaxed_in": "r²SCAN", "starting_structure": "a calculated one from the Alexandria database"}, "ground_state": {"method": "r²SCAN", "program": "dft", "energy_above_hull_meV_per_atom": 14}, "notes_on_the_results": {"notes": ["The polarisation is averaged over about 0.1 eV, and is negative since it favours the minority spin.", "The magnetic order is undecided, since the lowest states are too close to rank with confidence. The values are for one of them. DFT often gives a metal weak moments that the real one lacks, so this one's may not be real.", "This is the lowest state found from nine collinear starts. With the full k-points, and relaxed only where that promised a gain, the best other state, which has no moments, lies 0.4 meV per Pd higher.", "Its states at the Fermi level have no value with spin–orbit coupling, since the ground state and the further runs with it and without it don't all have the same net moment, which may or may not be the coupling's doing.", "The moments vanish in a run with spin–orbit coupling, so the magnetic order that is given may exist only without it."]}}